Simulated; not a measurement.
{"formula": "K3AcPu2O9", "space_group": "C2", "property": "orbital make-up of the electronic states", "method": {"name": "r²SCAN+U (U = 1 eV on Pu), with Löwdin's projections of the states", "program": "dft", "known_error": "We haven't tested it with a U on an f shell, and without a U another choice of orbitals often changes a share by 10 to 60% of itself, and typically moves a centre by 0.1 eV, or by 0.3 for an early metal's d and 0.7 for a metal's p."}, "notes": ["The DFT code projects the states on free atoms' orbitals, made orthogonal by Löwdin's method, and our own script averages over energy, so counts and shares are approximate.", "A shell's centre is the mean energy of the middle 80% of its filled states, over all its element's atoms, and its marks are the means around their 10% and 90% points. Its count includes its share of the bonds, so a formally empty shell has one too.", "What a shell has below the lowest energy that is counted, as in the 2s bands of N, O and F, is left out, so its count can be short.", "Energies are from the valence-band top, and states are counted down to −12 eV, or −17 for K 3p. A shell may have gaps between its marks, so its centre is a mean and needn't be a level. Weight in a distant band can pull a mark far out, and the centre too.", "The U lowers the filled states of the shell that it acts on and raises the empty ones, so these figures depend on its size.", "In reality the 5f states of Pu are much changed by spin–orbit coupling and by correlation, which are left out, so their figures are only a rough guide.", "The shares of the highest filled and the lowest empty state are means over any states that are degenerate with them. Those within 0.3 eV can differ, since a flatter band nearby can outweigh that state.", "The rest of the states lies in shells that aren't named, such as most elements' outer s, or in no orbital, as between the atoms. Most metals' empty p shells aren't projected on, so their neighbours' counts and shares take in part of that weight.", "The d shells of Ac and Pu are wide enough to take in part of the neighbours' states, so their weight in the filled states can be too high.", "The f shell of Ac is empty in the free atom, so its count is mixed in from other states, and its weight in the filled states depends much on the projection.", "The remaining notes are on the crystal's structure and ground state.", "With spin–orbit coupling a gap in r²SCAN+U is usually too narrow, so it needn't be nearer the real one than the gap without.", "r²SCAN+U can choose the wrong magnetic order, or give one to a crystal that really has none."], "caution": "The crystal's structure or ground state is in some doubt; see the notes after the results.", "structure": {"cell": {"a": 10.702, "b": 6.245, "c": 7.579, "beta": 90.04}, "sites": [["K", "2a", 0, 0, 0], ["K", "4c", 0.1632, 0.4992, 0.3299], ["Ac", "2b", 0, 0.0024, 0.5], ["Pu", "4c", 0.1659, 0.5064, 0.8447], ["O", "2a", 0, 0.4616, 0], ["O", "4c", 0.0835, 0.7582, 0.7086], ["O", "4c", 0.0976, 0.3079, 0.6747], ["O", "4c", 0.1782, 0.0401, 0.3018], ["O", "4c", 0.2376, 0.7064, 0.0188]], "relaxed_in": "r²SCAN+U (U = 1 eV on Pu)", "starting_structure": "a calculated one from the Alexandria database"}, "values": {"filled_shells": {"K 3p": {"electrons_per_atom": 5.9, "centre_eV": -12.51, "lower_mark_eV": -12.7, "upper_mark_eV": -12.2}, "Ac 6d": {"electrons_per_atom": 1.1, "centre_eV": -2.53, "lower_mark_eV": -4.1, "upper_mark_eV": -1.0}, "Ac 5f": {"electrons_per_atom": 0.5, "centre_eV": -1.97, "lower_mark_eV": -4.1, "upper_mark_eV": -0.8}, "Pu 6d": {"electrons_per_atom": 1.6, "centre_eV": -3.38, "lower_mark_eV": -4.1, "upper_mark_eV": -2.2}, "Pu 5f": {"electrons_per_atom": 4.7, "centre_eV": -2.0, "lower_mark_eV": -3.2, "upper_mark_eV": -0.4}, "O 2p": {"electrons_per_atom": 4.6, "centre_eV": -2.3, "lower_mark_eV": -3.9, "upper_mark_eV": -0.9}}, "shares_within_0.3_eV_of_the_valence_band_top_percent": {"Pu 5f": 48, "O 2p": 46, "Ac 6d": 1, "Pu 6d": 1, "Ac 5f": 1, "the rest": 3}, "shares_within_0.3_eV_of_the_conduction_band_bottom_percent": {"Pu 5f": 78, "O 2p": 17, "Ac 6d": 1, "Pu 6d": 1, "the rest": 3}, "shares_of_the_highest_filled_state_percent": {"O 2p": 48, "Pu 5f": 46, "Ac 6d": 1, "Ac 5f": 1, "Pu 6d": 1, "the rest": 3}, "shares_of_the_lowest_empty_state_percent": {"Pu 5f": 80, "O 2p": 14, "Ac 6d": 1, "Pu 6d": 1, "Ac 5f": 1, "the rest": 3}}, "ground_state": {"method": "r²SCAN+U", "program": "dft", "energy_above_hull_meV_per_atom": 71, "magnetic_order": "antiferromagnetic"}, "notes_on_the_results": {"notes": ["The highest energy at which K 3p holds most of the states is −12.18 eV, and the next band begins 0.20 eV above that.", "The remaining notes are on the crystal's structure and ground state.", "The crystal's relaxation began in space group P-3m1 with 15 atoms in the primitive cell, and didn't keep that symmetry.", "The ground state's moments on plutonium are the spins alone, without the orbital moments that spin–orbit coupling brings. The real moments on plutonium, and their order, may be quite different, or they may vanish.", "The electrons with a U may settle in several states, and this is the lowest that a search found in this cell. An order of f orbitals can distort a crystal far more here than it really does."]}, "run_times": {"this_property": ["r²SCAN+U single point with density of states (15 atoms, 100 k-points, 968-point k-mesh for the density of states, spin-polarised): 5.7 min on 16 vCPUs (Intel Xeon)."]}}